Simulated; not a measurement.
{"formula": "Ba2FeV2O8(OH)", "space_group": "P2_1/m", "property": "effective masses", "method": {"name": "r²SCAN+U without spin–orbit coupling or phonons, as the bare bands' conductivity masses, averaged over each edge's carriers at 300 K", "program": "The DFT code and BoltzTraP2 26.3.1"}, "notes": ["A carrier's mass is the harmonic mean over directions.", "The distance to the next band is the least at one k-point, among the states within 0.1 eV of the edge.", "The moments are held in their order, which a real crystal may have lost at 300 K. Another order, even of nearly the same energy, can halve or double a heavy mass.", "Values are capped at 50 mₑ. A heavier mass is only rough, and the interpolation's noise can make it far too light.", "These masses can depend strongly on the U, and with the same U two codes differed by a quarter in one of our tests. Real carriers in such a crystal may hop as small polarons, which are left out.", "Coordinates of k are in the reciprocal axes of the conventional cell.", "The remaining notes are on the crystal's structure and ground state.", "In our tests on oxides, the gap in r²SCAN with a U missed measured ones by 0.5 eV on average, and was about as often too wide as too narrow.", "r²SCAN+U can choose the wrong magnetic order, or give one to a crystal that really has none."], "caution": "Some of these results are doubtful; see the notes after them.", "structure": {"cell": {"a": 7.876, "b": 6.173, "c": 9.205, "beta": 113.13}, "sites": [["Ba", "2e", 0.2622, 0.25, 0.7533], ["Ba", "2e", 0.6783, 0.25, 0.589], ["Fe", "2a", 0, 0, 0], ["V", "2e", 0.0473, 0.25, 0.3345], ["V", "2e", 0.4369, 0.25, 0.1719], ["O", "2e", 0.1915, 0.25, 0.0479], ["O", "2e", 0.2703, 0.25, 0.4579], ["O", "2e", 0.5519, 0.25, 0.0521], ["O", "2e", 0.8225, 0.25, 0.9312], ["O", "2e", 0.9232, 0.25, 0.4461], ["O", "4f", 0.0053, 0.0144, 0.2191], ["O", "4f", 0.4986, 0.031, 0.2912], ["H", "2e", 0.7283, 0.25, 0.9767]], "relaxed_in": "r²SCAN+U (U = 2.5 eV on Fe and 1 eV on V)", "starting_structure": "a measured one from the Crystallography Open Database"}, "values": {"electron_mass_mₑ": "over 50", "electron_masses_by_direction_mₑ": {"along b": "over 50", "at 4° from a": "over 50", "at 4° from the normal to the ab plane": "over 50"}, "electron_density_of_states_mass_mₑ": 30, "effective_density_of_conduction_states_at_300_K_per_cm3": 4e+21, "conduction_bottom_at": "zone-boundary point k = (0.5, 0, −0.5)", "distance_to_the_next_conduction_band_of_its_spin_eV": 0.01, "hole_mass_mₑ": 16, "hole_masses_by_direction_mₑ": {"along b": 9.8, "at 7° from a": 17, "at 7° from the normal to the ab plane": 38}, "hole_density_of_states_mass_mₑ": 11, "effective_density_of_valence_states_at_300_K_per_cm3": 9.5e+20, "valence_top_at": "zone-boundary point k = (0, 0.5, 0.5)", "distance_to_the_next_valence_band_of_its_spin_eV": 0.04}, "ground_state": {"method": "r²SCAN+U", "program": "dft", "energy_above_hull_meV_per_atom": 0, "magnetic_order": "antiferromagnetic"}, "notes_on_the_results": {"notes": ["Electrons, whose edge lies at the zone-boundary point k = (0.5, 0, −0.5): 55 mₑ along b, 320 at 4° from a and 460 at 4° from the normal to the ab plane, with a harmonic mean of 130. Their density-of-states mass, with all bands and valleys, is 29.6 mₑ. At the edge's own wavevector, the next band of its spin lies 0.03 eV higher. Among the states within 0.1 eV of the edge, that vertical distance falls to about 0.01 eV.", "HSE06 puts the conduction bottom at zone-boundary point k = (0.5, 0, 0), so the electrons' masses may differ from these."], "on_the_method": {"known_error": "We have no test on magnets or on bands as narrow as its electrons' and holes', whose masses depend strongly on the functional and the U, and whose real carriers often hop as small polarons."}}, "run_times": {"this_property": ["r²SCAN+U single point with band energies, 4 runs (30 atoms, 100 k-points, spin-polarised): from 58 s (bands at 74 k-points) to 1.9 min (bands at 320 k-points) on 16 vCPUs (AMD EPYC), summing to 6.3 min.", "BoltzTraP2, band interpolation and Boltzmann transport (30 atoms, 22 bands, 337 irreducible k-points): 5 s on 4 vCPUs (AMD EPYC).", "Together these used 1.7 vCPU-hours."]}}